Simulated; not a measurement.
{"material": "ZnO with Ca on 50% of the cation sites, stress-free", "series": ["ZnO with 24 X on cation sites, in a cell of 48 formula units, stress-free: the element X changes", "ZnO with n Ca on cation sites, in a cell of 48 formula units, stress-free: the number n changes"], "method": "Plane-wave PAW DFT in our DFT code, with static nuclei, in a neutral periodic cell of 48 formula units, Zn24Ca24O48. Structures were searched with the learned potential PET-MAD, which also proposed the steps, and relaxed on r²SCAN+rVV10's forces at the k-point (¼, ¼, ¼). Values in r²SCAN, PBEsol and LDA are each relaxed again in that functional, on its own lattice, and HSE06's are single points on the r²SCAN+rVV10 structures. Energies, gaps and charges are taken on four k-points that include Γ, after a search for lower electronic states, which also tries spin in the main method, and in the others if the gap is narrow. A gap is between the last filled and the first empty level there, a defect's included. The smooth cutoff is centred at 570 eV, or 510 eV in HSE06. The cell's size and c/a are free, and it keeps its hexagonal or cubic shape. The cations are in one fixed quasi-random arrangement. Coordinations are Hoppe's effective ones, with their weighted bond lengths. The layered structure is the wurtzite's own cell, relaxed with each column's mean buckling held at zero, so it needn't be a minimum. Rock salt and zinc blende have a quasi-random arrangement of their own. Two cells' levels are lined up by the mean electrostatic potential at their O atoms. There is no vibrational, surface or interface energy.", "known_errors": ["The checks against measurements give mean differences, for r²SCAN+rVV10 unless another method is named. Our marks were set beforehand. A value's is in brackets, and changes between compositions or stresses have to be within 50% of their size, with 80% going the right way.", "The lattice constant a, against AlScN and GaScN films: 0.8% off on 13 values (mark 1%); the changes are 31% off; 9 of 9 go the right way. This met our marks.", "The ratio c/a, against AlScN, AlBN, GaScN and ZnMgO films: 0.9% off on 20 values (mark 1.5%); the changes are 33% off; 12 of 12 go the right way. This met our marks.", "The HSE06 gap, against AlScN, AlBN, AlYN and ZnMgO films: 12% off on 13 values (mark 10%); the changes are 39% off; 7 of 8 go the right way. This missed our marks.", "The dopant's share past which rock salt is lower than wurtzite, against where it first appears in films: 33% off on 4 values (mark 25%). This missed our marks. It's 49% against 35 to 40% in AlScN, 37% against 58% in ZnMgO, and 19% against 30% in AlCrN.", "Other dopants weren't checked, nor the effects of vacancies or strain.", "VASP's r²SCAN+rVV10 differs by 1% on 7 energies (of 339 meV per formula unit on average).", "In undoped crystals, on 33 energies (of 350 meV per formula unit on average), the differences from the RPA are 3% for r²SCAN+rVV10, 5% for r²SCAN, 9% for PBEsol, 6% for LDA and 4% for HSE06.", "A doped cell's stress-free phases are searched twice, the second time harder. So a lower form may remain.", "Another quasi-random arrangement of the dopants changed 36 energies between phases by 5% on average, and 27 meV per formula unit at most."], "energy_over_the_wurtzite_phase_meV_per_formula_unit": {"layered hexagonal (held flat)": {"r²SCAN+rVV10": 21.3, "r²SCAN": 27.2, "PBEsol": 25.0, "LDA": 20.4, "HSE06": 33.4, "methods_agree_on_the_sign": "yes"}, "rock salt": {"r²SCAN+rVV10": -65.6, "r²SCAN": -21.4, "PBEsol": -11.3, "LDA": -41.5, "HSE06": 28.2, "methods_agree_on_the_sign": "no"}, "zinc blende": {"r²SCAN+rVV10": 83.7, "r²SCAN": 79.1, "PBEsol": 67.8, "LDA": 74.3, "HSE06": 73.6, "methods_agree_on_the_sign": "yes"}}, "lowest_of_these": {"r²SCAN+rVV10": "rock salt", "r²SCAN": "rock salt", "PBEsol": "rock salt", "LDA": "rock salt", "HSE06": "wurtzite"}, "changes": {"from": "ZnO, stress-free", "the layered hexagonal (held flat) phase's energy over the wurtzite phase's, in meV per formula unit": {"r²SCAN+rVV10": -86.3, "r²SCAN": -91.6, "PBEsol": -96.7, "LDA": -104.0, "HSE06": -97.8, "methods_agree_on_the_sign": "yes"}, "the rock salt phase's energy over the wurtzite phase's, in meV per formula unit": {"r²SCAN+rVV10": -217.3, "r²SCAN": -227.3, "PBEsol": -235.5, "LDA": -258.2, "HSE06": -235.2, "methods_agree_on_the_sign": "yes"}, "the zinc blende phase's energy over the wurtzite phase's, in meV per formula unit": {"r²SCAN+rVV10": 66.3, "r²SCAN": 61.1, "PBEsol": 53.8, "LDA": 61.1, "HSE06": 50.7, "methods_agree_on_the_sign": "yes"}, "the wurtzite phase's gap, in eV": {"r²SCAN+rVV10": 1.17, "r²SCAN": 1.16, "PBEsol": 1.21, "LDA": 1.21, "HSE06": 0.99, "methods_agree_on_the_sign": "yes"}, "the wurtzite phase's last filled and first empty levels, in eV": {"HSE06": [-0.92, 0.07]}}, "phases": {"wurtzite": {"search": "PET-MAD relaxed 51 starts, of which 51 kept this phase, and r²SCAN+rVV10 refined 2.", "r²SCAN+rVV10": {"a_A": 3.605, "c_A": 4.944, "c_over_a": 1.371, "mean_u": 0.437, "least_and_most_buckling_of_a_column_A": [0.05, 0.49], "volume_per_cation_site_A3": 27.82, "by_element": {"Zn": {"coordination": 3.9, "bond_A": 1.993, "bader_charge_e": 1.25}, "Ca": {"coordination": 4.5, "bond_A": 2.26, "bader_charge_e": 1.53}, "O": {"coordination": 3.7, "bond_A": 2.091, "bader_charge_e": -1.39}}}, "r²SCAN": {"a_A": 3.609, "c_A": 4.991}, "PBEsol": {"a_A": 3.594, "c_A": 4.98}, "LDA": {"a_A": 3.557, "c_A": 4.88}, "gap_eV": {"r²SCAN+rVV10": 2.38, "r²SCAN": 2.42, "PBEsol": 1.93, "LDA": 2.02, "HSE06": 3.56}}, "layered hexagonal (held flat)": {"r²SCAN+rVV10": {"a_A": 3.673, "c_A": 4.654, "c_over_a": 1.267, "mean_u": 0.5, "least_and_most_buckling_of_a_column_A": [0.0, 0.0], "volume_per_cation_site_A3": 27.18, "by_element": {"Zn": {"coordination": 4.0, "bond_A": 2.035, "bader_charge_e": 1.26}, "Ca": {"coordination": 4.8, "bond_A": 2.265, "bader_charge_e": 1.52}, "O": {"coordination": 4.1, "bond_A": 2.134, "bader_charge_e": -1.39}}}, "r²SCAN": {"a_A": 3.682, "c_A": 4.68}, "PBEsol": {"a_A": 3.67, "c_A": 4.658}, "LDA": {"a_A": 3.627, "c_A": 4.584}, "gap_eV": {"r²SCAN+rVV10": 2.27, "r²SCAN": 2.33, "PBEsol": 1.84, "LDA": 1.91, "HSE06": 3.43}, "last_filled_and_first_empty_levels'_shifts_from_the_wurtzite_phase_eV": {"HSE06": [0.12, -0.01]}}, "rock salt": {"search": "PET-MAD relaxed 67 starts, of which 67 kept this phase, and r²SCAN+rVV10 refined 5.", "r²SCAN+rVV10": {"a_A": 4.543, "volume_per_cation_site_A3": 23.45, "by_element": {"Zn": {"coordination": 5.2, "bond_A": 2.144, "bader_charge_e": 1.27}, "Ca": {"coordination": 5.9, "bond_A": 2.322, "bader_charge_e": 1.52}, "O": {"coordination": 5.3, "bond_A": 2.22, "bader_charge_e": -1.4}}}, "r²SCAN": {"a_A": 4.563}, "PBEsol": {"a_A": 4.545}, "LDA": {"a_A": 4.486}, "gap_eV": {"r²SCAN+rVV10": 2.7, "r²SCAN": 2.68, "PBEsol": 2.1, "LDA": 2.28, "HSE06": 3.79}, "last_filled_and_first_empty_levels'_shifts_from_the_wurtzite_phase_eV": {"HSE06": [0.11, 0.33]}}, "zinc blende": {"search": "PET-MAD relaxed 51 starts, of which 51 kept this phase, and r²SCAN+rVV10 refined 2.", "r²SCAN+rVV10": {"a_A": 4.841, "volume_per_cation_site_A3": 28.36, "by_element": {"Zn": {"coordination": 4.0, "bond_A": 1.99, "bader_charge_e": 1.24}, "Ca": {"coordination": 4.0, "bond_A": 2.22, "bader_charge_e": 1.52}, "O": {"coordination": 3.7, "bond_A": 2.073, "bader_charge_e": -1.38}}}, "r²SCAN": {"a_A": 4.857}, "PBEsol": {"a_A": 4.841}, "LDA": {"a_A": 4.778}, "gap_eV": {"r²SCAN+rVV10": 2.38, "r²SCAN": 2.43, "PBEsol": 1.94, "LDA": 2.01, "HSE06": 3.61}, "last_filled_and_first_empty_levels'_shifts_from_the_wurtzite_phase_eV": {"HSE06": [-0.14, -0.1]}}}, "r²SCAN+rVV10_structure_of_the_wurtzite_phase": {"cell_A": [[10.815, 0.0, 0.0], [0.0, 12.488, 0.0], [0.0, 0.0, 9.887]], "fractional_positions": {"Zn": "0.9961 0.0056 0.0008; 0.1662 0.2376 0.0033; 0.9996 0.0240 0.5053; 0.1438 0.2560 0.5088; 0.9903 0.1791 0.7659; 0.1558 0.4079 0.7655; 0.9923 0.6608 0.2609; 0.9914 0.4812 0.5220; 0.9994 0.6559 0.7500; 0.3411 0.1820 0.2717; 0.4984 0.4106 0.2679; 0.5171 0.2510 0.5134; 0.5198 0.9234 0.2629; 0.5092 0.9293 0.7526; 0.8317 0.2524 0.0012; 0.6759 0.0162 0.5132; 0.8336 0.2476 0.5167; 0.6760 0.1696 0.7598; 0.8254 0.4113 0.7517; 0.6618 0.4925 0.0077; 0.8340 0.9103 0.2786; 0.6762 0.4907 0.5072; 0.8292 0.6874 0.5244; 0.6747 0.6588 0.7713", "Ca": "0.9936 0.1626 0.2347; 0.1544 0.4051 0.2316; 0.9835 0.4908 0.9777; 0.1534 0.7577 0.9980; 0.1592 0.9304 0.2423; 0.1434 0.7535 0.4884; 0.1619 0.9323 0.7433; 0.3453 0.0176 0.0057; 0.5052 0.2603 0.9886; 0.3475 0.0118 0.4835; 0.3282 0.1798 0.7252; 0.5121 0.4241 0.7277; 0.3302 0.4921 0.9917; 0.5045 0.7551 0.9859; 0.3330 0.6674 0.2467; 0.3201 0.4850 0.4889; 0.5193 0.7551 0.5005; 0.3261 0.6677 0.7359; 0.6923 0.9976 0.9822; 0.6639 0.1592 0.2454; 0.8236 0.4197 0.2569; 0.8447 0.7549 0.9957; 0.6729 0.6650 0.2332; 0.8427 0.9145 0.7074", "O": "0.9738 0.9912 0.2025; 0.1820 0.2274 0.2076; 0.9915 0.1783 0.4612; 0.1370 0.4064 0.4584; 0.0004 0.0329 0.7053; 0.1392 0.2597 0.7091; 0.9966 0.1699 0.9736; 0.1566 0.3947 0.9765; 0.9901 0.5136 0.2027; 0.1478 0.7487 0.2409; 0.9861 0.6360 0.4702; 0.1533 0.9368 0.4768; 0.9952 0.4905 0.7282; 0.1433 0.7524 0.7229; 0.0005 0.6594 0.9465; 0.1627 0.9372 0.9859; 0.3597 0.0159 0.2426; 0.4909 0.2579 0.2210; 0.3354 0.1974 0.4814; 0.5176 0.4103 0.4813; 0.3506 0.9987 0.7159; 0.5219 0.2467 0.7203; 0.3241 0.1853 0.9474; 0.5105 0.4310 0.9479; 0.3391 0.4873 0.2406; 0.5021 0.7678 0.2317; 0.3318 0.6689 0.4900; 0.5310 0.9311 0.4686; 0.3107 0.4865 0.7290; 0.5229 0.7509 0.7361; 0.3273 0.6688 0.9826; 0.5095 0.9256 0.9519; 0.6795 0.9809 0.2104; 0.8282 0.2543 0.2007; 0.6724 0.1732 0.4737; 0.8308 0.4068 0.4845; 0.6656 0.0123 0.7209; 0.8308 0.2530 0.7199; 0.6809 0.1715 0.9676; 0.8065 0.4048 0.9564; 0.6422 0.4896 0.2097; 0.8508 0.7565 0.2262; 0.6754 0.6428 0.4574; 0.8385 0.9450 0.4755; 0.6906 0.5113 0.7071; 0.8337 0.7289 0.7136; 0.6756 0.6513 0.9790; 0.8668 0.9185 0.9297"}}, "run_times": ["one phase's search with PET-MAD, and its r²SCAN+rVV10 relaxations in our DFT code, 6 runs (96 atoms): 201 to 555 s each on 8 vCPUs (Intel Xeon).", "one route's r²SCAN+rVV10 relaxations and elastic bands in our DFT code, with starts and steps from PET-MAD (96 atoms): 1,041 s on 8 vCPUs (AMD EPYC).", "r²SCAN+rVV10 single points in our DFT code, with a search for lower electronic states and Bader charges (96 atoms): 826 s on 8 vCPUs (AMD EPYC).", "the phases, bands and saddle relaxed again in r²SCAN, in our DFT code, with steps from PET-MAD (96 atoms): 267 s on 8 vCPUs (AMD EPYC).", "r²SCAN single points in our DFT code, with a search for lower electronic states (96 atoms): 160 s on 8 vCPUs (AMD EPYC).", "the phases, bands and saddle relaxed again in PBEsol, in our DFT code, with steps from PET-MAD (96 atoms): 287 s on 8 vCPUs (AMD EPYC).", "PBEsol single points in our DFT code, with a search for lower electronic states (96 atoms): 202 s on 8 vCPUs (Intel Xeon).", "the phases, bands and saddle relaxed again in LDA, in our DFT code, with steps from PET-MAD (96 atoms): 534 s on 8 vCPUs (AMD EPYC).", "LDA single points in our DFT code, with a search for lower electronic states (96 atoms): 152 s on 8 vCPUs (AMD EPYC).", "HSE06 single points in our DFT code, with a search for lower electronic states (96 atoms): 42 s on one H100."]}